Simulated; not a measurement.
{"material": "Pa-3 CuS₂(100) on P-6m2 TaN(10-10)", "family": "joints between two conductors", "design": {"substrate": "TaN P-6m2", "film": "CuS2", "fit": 1}, "method": "One abrupt interface between two stoichiometric slabs in vacuum, at 0 K, with the film strained to the substrate. Indices are on the axes of each space group's standard setting. Each crystal was relaxed beforehand in r²SCAN+rVV10 in VASP. The learned potential PET-MAD ranked its faces and endings, and with D3 chose the arrangement, and but for magnetic metals and some other magnets set the film's thinning and inner displacements and each slab's far face, which DFT holds as they are. r²SCAN+rVV10 in our DFT code (PAW, 480 eV, dipole correction) relaxed up to 6 Å on each side of the interface, and the same atoms of each slab alone, for up to three pairs of endings. The values are those of the pair with the highest work of separation less the cost of its two cuts, which is the potential's less what the bare slabs gain in DFT.", "check_against_measurements": {"summary": "The works were compared with published values for 30 pairs. The 6 pairs of solid elements, whose values rest on estimated surface energies, were 0.27 J/m² off (root mean square), but the 24 of a metal on a carbide, nitride or boride, mostly measured as liquid drops and then raised by 28% (the median by which the solid metals' calculated surface energies exceed their liquids' measured surface tensions), were 1.3 J/m² too high on average, and their differences hardly beat predicting none (1.15 against 1.26 J/m²). The work functions of 41 faces, nearly all of elements, were 0.31 eV off, and 0.11 eV too low on average. Works between other compounds, and the distance, are unchecked. About a fifth of the library was added after this comparison: most of its magnets, ordered alloys and semimetals, every crystal of over 24 atoms, and those with Pr, Nd or a noble gas.", "properties": {"work of separation": {"bar": "missed, with an error in a change of 1.18 J/m², against a bar of 0.45 and 1.44 for predicting no change", "least_change_taken_as_resolved": "1.45 J/m²"}, "contact potential": {"bar": "missed, with an error in a change of 0.41 eV, against a bar of 0.30 and 0.82 for predicting no change", "least_change_taken_as_resolved": "0.45 eV"}}}, "warnings": ["Nothing tests how far the two crystals would react in time, or whether this interface could be grown. Other faces, endings or oxygen contents can give very different values."], "substrate": {"formula": "TaN", "space_group": "P-6m2", "lattice_lengths_A": [2.931, 2.931, 2.881], "face": "(10-10)", "cells_in_the_ending": 1, "outer_planes_before_relaxing": "N, Ta at 0.8 Å, N at 2.5 Å", "on_the_relaxed_bare_face": "each element's outermost atom lies at a depth of 0.0 Å for N and 0.6 Å for Ta", "bare_work_function_eV": 5.44}, "film": {"formula": "CuS2", "space_group": "Pa-3", "lattice_lengths_A": [5.761, 5.761, 5.761], "face": "(100)", "cells_in_the_ending": 1, "outer_planes_before_relaxing": "S₂, Cu₂ at 0.6 Å, S₂ at 1.2 Å, S₂ at 2.9 Å", "on_the_relaxed_bare_face": "each element's outermost atom lies at a depth of 0.0 Å for S and 0.7 Å for Cu", "note": "The lattice lengths are the unstrained crystal's, and the bare levels the strained film's.", "bare_work_function_eV": 5.33}, "fit": "1 cell of CuS₂(100) on 4 of TaN(10-10), with [001] along [0001], in 33.8 Å² and 64 atoms; the film is strained by +1.7% and +0.0% in the plane and −0.6% along its normal", "values": {"work_of_separation_J_per_m2": 0.65, "shortest_distance_across_A": 2.73, "contact_potential_eV": -0.11}, "standard_errors": {}, "definitions": {"work_of_separation_J_per_m2": "The energy to part the interface into two relaxed slabs, with the film still strained.", "shortest_distance_across_A": "The shortest distance between an atom of the substrate and one of the film.", "contact_potential_eV": "The film's work function less the substrate's, on the bare faces that join."}, "search": ["the learned potential PET-MAD, with D3's dispersion, relaxed 32 placings, and has a work of separation of 0.80 J/m² for this one", "TaN ends, before relaxing and in one cell of its face, in N, Ta at 0.8 Å, N at 2.5 Å", "CuS₂ ends, before relaxing and in one cell of its face, in S₂, Cu₂ at 0.6 Å, S₂ at 1.2 Å, S₂ at 2.9 Å"], "other_endings": [], "bonding": "shortest distance across 2.73 Å (S–N, the film's atom first); contacts within 1.17 times their covalent radii and 0.7 Å of both atoms' shortest: S–Ta 5.9 per nm² at 2.80 Å", "structure": {"cell_A": [[5.762, 0.0, 0.0], [0.0, 5.861, 0.0], [0.0, 0.0, 35.84]], "symbols": "Ta N Ta N Ta N Ta N Ta N Ta N Ta N Ta N Ta N Ta N Ta N Ta N Ta N Ta N Ta N Ta N Ta N Ta N Ta N Ta N S S Cu Cu S S S S Cu Cu S S S S Cu Cu S S S S Cu Cu S S", "substrate_atoms": 40, "positions_from_the_learned_potential_A": [[0.0, 2.93, 6.54], [1.44, 1.47, 7.37], [0.0, 1.47, 9.05], [1.44, 5.86, 9.9], [0.0, 2.93, 11.59], [1.44, 1.47, 12.43], [0.0, 1.47, 14.13], [1.43, 5.86, 14.95], [0.01, 5.85, 16.7], [1.44, 1.46, 17.3], [0.0, 0.0, 6.54], [1.44, 4.4, 7.37], [0.0, 4.4, 9.05], [1.44, 2.93, 9.9], [0.0, 5.86, 11.59], [1.44, 4.4, 12.43], [0.0, 4.4, 14.13], [1.45, 2.93, 14.96], [0.01, 2.93, 16.85], [1.45, 4.4, 17.36], [2.88, 2.93, 6.54], [4.32, 1.47, 7.37], [2.88, 1.47, 9.05], [4.32, 5.86, 9.9], [2.88, 2.93, 11.59], [4.32, 1.47, 12.43], [2.88, 1.46, 14.13], [4.33, 5.86, 14.96], [2.89, 0.01, 16.85], [4.32, 1.47, 17.3], [2.88, 0.0, 6.54], [4.32, 4.4, 7.37], [2.88, 4.4, 9.05], [4.32, 2.93, 9.9], [2.88, 5.86, 11.59], [4.32, 4.4, 12.43], [2.88, 4.4, 14.13], [4.31, 2.93, 14.95], [2.89, 2.95, 16.69], [4.33, 4.39, 17.36], [0.26, 5.24, 29.3], [3.14, 3.55, 29.3], [5.36, 3.06, 28.52], [2.48, 5.73, 28.51], [4.77, 0.59, 28.24], [1.89, 2.34, 28.24], [1.79, 5.25, 26.35], [4.67, 3.54, 26.35], [2.39, 2.91, 25.85], [5.27, 0.03, 25.85], [2.99, 0.59, 25.22], [0.11, 2.34, 25.23], [0.11, 5.28, 23.56], [2.99, 3.51, 23.56], [5.28, 2.95, 22.94], [2.4, 5.84, 22.93], [4.69, 0.61, 22.43], [1.81, 2.32, 22.43], [1.83, 5.24, 20.62], [4.71, 3.55, 20.62], [2.44, 2.84, 20.22], [5.32, 0.08, 20.22], [3.11, 0.52, 19.52], [0.23, 2.4, 19.52]], "relaxed_positions_A": [[0.0, 2.93, 6.54], [1.44, 1.47, 7.37], [0.0, 1.47, 9.05], [1.44, 5.86, 9.9], [0.0, 2.93, 11.59], [1.44, 1.47, 12.43], [0.0, 1.47, 14.13], [1.43, 5.86, 14.96], [0.0, 5.85, 16.71], [1.44, 1.46, 17.26], [0.0, 0.0, 6.54], [1.44, 4.4, 7.37], [0.0, 4.4, 9.05], [1.44, 2.93, 9.9], [0.0, 5.86, 11.59], [1.44, 4.4, 12.43], [0.0, 4.39, 14.13], [1.45, 2.93, 14.96], [0.0, 2.93, 16.81], [1.44, 4.4, 17.32], [2.88, 2.93, 6.54], [4.32, 1.47, 7.37], [2.88, 1.47, 9.05], [4.32, 5.86, 9.9], [2.88, 2.93, 11.59], [4.32, 1.47, 12.43], [2.88, 1.46, 14.13], [4.33, 5.86, 14.96], [2.88, 0.0, 16.81], [4.32, 1.47, 17.26], [2.88, 0.0, 6.54], [4.32, 4.4, 7.37], [2.88, 4.4, 9.05], [4.32, 2.93, 9.9], [2.88, 5.86, 11.59], [4.32, 4.4, 12.43], [2.88, 4.4, 14.13], [4.31, 2.93, 14.96], [2.88, 2.94, 16.71], [4.32, 4.39, 17.32], [0.25, 5.24, 29.32], [3.13, 3.55, 29.32], [5.34, 3.06, 28.53], [2.46, 5.73, 28.53], [4.75, 0.59, 28.26], [1.87, 2.34, 28.26], [1.78, 5.25, 26.36], [4.66, 3.53, 26.37], [2.38, 2.91, 25.87], [5.26, 0.02, 25.87], [2.98, 0.59, 25.24], [0.1, 2.34, 25.25], [0.1, 5.27, 23.6], [2.98, 3.52, 23.6], [5.28, 2.94, 22.97], [2.4, 5.85, 22.97], [4.7, 0.61, 22.46], [1.81, 2.32, 22.46], [1.85, 5.24, 20.65], [4.73, 3.55, 20.65], [2.46, 2.85, 20.25], [5.34, 0.08, 20.25], [3.12, 0.55, 19.54], [0.24, 2.38, 19.54]], "largest_force_eV_per_A": 0.038}, "run_times": ["structure search with the learned potential PET-MAD and D3 (64 atoms): 111 s on 16 vCPUs (AMD EPYC).", "r²SCAN+rVV10 relaxation of a slab in our DFT code, 3 runs (24 to 64 atoms): 47 to 214 s each on 16 vCPUs (Intel Xeon).", "r²SCAN+rVV10 single point of a slab in our DFT code, 3 runs (24 to 64 atoms): 42 to 128 s each on 16 vCPUs (Intel Xeon)."]}